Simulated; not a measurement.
{"formula": "Sr2MgBiP", "space_group": "Cmc2_1", "property": "second-order optical susceptibility", "method": {"name": "r²SCAN perturbation theory to third order, for the electrons at low frequency with the ions held, on the structure from r²SCAN+rVV10", "program": "The DFT code, with our own scripts for the figures over directions", "known_error": "In our tests on CdTe, ZnGeP₂, GaAs and ZnO, whose gaps in r²SCAN are under 1.5 eV, the largest entries were 1.2, 1.2, 1.35 and 3.2 times those measured with infrared light (ZnO's by Zu et al., arXiv:2304.14532), and a smaller entry was far rougher."}, "notes": ["The response has local fields but no excitons, and keeps r²SCAN's own gap, which is about 1.1 eV on its k-mesh, though a mesh can miss the band edges.", "d is half of χ⁽²⁾, in Voigt's notation with x, y and z along a, b and c. Symmetry, and Kleinman's at low frequency, gives the entries that aren't listed, and all change sign in the inverted crystal.", "A powder's d is Kurtz and Perry's root mean square over orientations, which ignores phase matching. The largest d is a size, without its sign.", "If spin–orbit coupling, which this response leaves out, makes the real gap narrower than r²SCAN's is without it, the electrons' response is probably larger, and if it closes or inverts the gap these values don't hold.", "The tests that give the known error had no compound of Bi.", "The remaining notes are on the crystal's structure and ground state.", "Without spin–orbit coupling, the gap in r²SCAN+rVV10 of a compound of Pb, Bi or Po can be far wider than the real one, as it is in PbTe and Bi₂Te₃.", "With spin–orbit coupling a gap in r²SCAN+rVV10 is usually too narrow, so it needn't be nearer the real one than the gap without."], "values": {"powder_d_pm_per_V": 13.0, "largest_d_with_pump_and_harmonic_polarised_alike_pm_per_V": 19.5, "light_polarised_for_that_d": "at θ = 55° from z and φ = 90° from x", "d_pm_per_V": {"d32": -16.9, "d31": 13.5, "d33": 0.11}, "refractive_indices_for_light_polarised": {"along a": 2.972, "along b": 2.924, "along c": 2.856}, "miller_ratio_pm_per_V": 0.031}, "structure": {"cell": {"a": 4.61, "b": 17.966, "c": 7.291}, "sites": [["Sr", "4a", 0, 0.0229, 0], ["Sr", "4a", 0, 0.1892, 0.281], ["Mg", "4a", 0, 0.4083, 0.1446], ["Bi", "4a", 0, 0.1749, 0.7556], ["P", "4a", 0, 0.4453, 0.7905]], "relaxed_in": "r²SCAN+rVV10", "starting_structure": "a calculated one from the Open Quantum Materials Database"}, "ground_state": {"method": "r²SCAN+rVV10", "program": "dft", "energy_above_hull_meV_per_atom": 68, "magnetic_order": "none"}, "notes_on_the_results": {"notes": ["Miller's ratio is the powder's d over the cube of the mean linear susceptibility. The run bounds its own numerical error at 0.01 pm/V in an entry of d."]}, "run_times": {"this_property": ["r²SCAN DFPT Raman tensors and χ⁽²⁾ with their ground state (10 atoms, 36 k-points, 288-point k-mesh for the density and further k-points of its own for the field's response): 6.5 min on 16 vCPUs (AMD EPYC)."]}}